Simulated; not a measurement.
{"material": "Nb(110) on TiAl-ended Ti₃AlC(111) (antiperovskite structure)", "family": "metal films on conducting carbides and nitrides", "design": {"metal": "Nb(110)", "substrate": "Ti3AlC(111):TiAl"}, "interface": "Nb(110) on TiAl-ended Ti₃AlC(111) (antiperovskite structure)", "metal_structure": "bcc", "model": "A clean film on a clean face, at 0 K. It is strained to a common cell with at least six of its atoms to a layer, and never to a smaller one or a multiple of that, even where the two lattices match, so it usually meets the face at many different sites. The work of adhesion is the work to part them, or twice the metal's surface energy if that is less. The contact angle follows from it by the Young–Dupré equation.", "method": "r²SCAN+rVV10 with PAW at 450 eV, in the DFT code. The learned potential PET-MAD searched for the face's reconstruction and the film's placing, and DFT relaxed the lowest that it found, with the ceramic's lower half held and the film's outer layers rigid. There is no dipole correction. Each material's crystal and surface energy, and an insulator's band edges, were calculated once beforehand, and aren't among this design's timed runs.", "check_against_measurements": {"summary": "The work of adhesion was compared with published wetting, mostly read at second hand (Samsonov 1980, Xiao 1996, Nicholas 1998, Frage 2002, and others). Nearly all is of liquid drops, whose works were divided by 0.78, the median ratio of the liquids' measured tensions to the calculated surface energies. Only six pairs on these crystals were scored, too few for a verdict. Changes between Ag, Cu, Co and Ni on TiN were 0.89 J/m² off, against 1.68 for predicting none. The one change of substrate was 2.7 J/m² off, against a single doubtful angle for Co on ZrN, so the least change is supported only for a change of metal. On TiN and TiC, Ag, Cu, Co and Sn came out 0.5 to 1.2 J/m² too high. Pairs that reacted in the laboratory or were disputed were left out, though some are allowed here, such as Co on TiC. The angle was not scored, and the height is unchecked. Those six are all on the rock salt structure. Two that were found later, Cu on Mo₂C and Ag on Ti₂SnC, were missed by 0.1 and 0.2 J/m². The second was calculated to wet fully, so its value is just twice silver's surface energy. The other structures are unchecked, as are films of Sb, Bi and compounds.", "properties": {"work of adhesion": {"bar": "missed, with an error in a change of 1.30 J/m² where at most 0.45 was allowed, on 4 independent changes where 8 were needed", "least_change_taken_as_resolved": "1.5 J/m²"}}}, "warnings": ["This face's ending names its highest atoms, or an ionic crystal's highest cation, which needn't make up its whole outer plane."], "work_of_adhesion_J_per_m2": 4.51, "work_to_part_J_per_m2": 4.51, "work_to_part_before_sides_relax_J_per_m2": 4.67, "work_to_part_by_PET_MAD_J_per_m2": 3.99, "given_back_as_sides_relax_J_per_m2": {"film": 0.08, "ceramic": 0.07}, "contact_angle_degrees": 35, "metal_surface_energy_J_per_m2": 2.48, "ceramic_surface_energy_mean_of_both_faces_J_per_m2": 2.89, "first_layer_above_highest_ceramic_atom_angstrom": 2.31, "first_layer_to_nearest_ceramic_atom": {"Nb–Ti": {"least_angstrom": 2.71, "mean_angstrom": 2.8, "film_atoms": 12, "film_atoms_near_the_least": 12, "near_means_within_angstrom": 0.35}, "Nb–Al": {"least_angstrom": 2.78, "mean_angstrom": 3.16, "film_atoms": 12, "film_atoms_near_the_least": 6, "near_means_within_angstrom": 0.35}, "Nb–C": {"least_angstrom": 3.66, "mean_angstrom": 4.2, "film_atoms": 12, "film_atoms_near_the_least": 3, "near_means_within_angstrom": 0.35}}, "in_the_top_angstrom_of_a_cell_of_the_bare_face": "1 Al and 3 Ti", "area_angstrom2": 89.9, "film_principal_strains": [0.0308, -0.0532], "angle_as_laid_between_film_shortest_in_plane_bond_and_face_shortest_repeat_degrees": 0.0, "k_mesh": [5, 2, 1], "crystals": ["Ti₃AlC is indexed in Pm-3m, with a = 4.160 Å, as DFT relaxed it. It started from the Materials Project's entry mp-3271, which PET-MAD relaxed first."], "structure_relaxed_by_PET_MAD": {"cell_angstrom": [[5.884, 0.0, 0.0], [-2.942, 15.286, 0.0], [0.0, 0.0, 28.782]], "elements": ["Ti", "Ti", "Ti", "Ti", "Ti", "Ti", "Ti", "Ti", "Ti", "Al", "Al", "Al", "C", "C", "C", "Ti", "Ti", "Ti", "Ti", "Ti", "Ti", "Ti", "Ti", "Ti", "Al", "Al", "Al", "C", "C", "C", "Ti", "Ti", "Ti", "Ti", "Ti", "Ti", "Ti", "Ti", "Ti", "Al", "Al", "Al", "C", "C", "C", "Ti", "Ti", "Ti", "Ti", "Ti", "Ti", "Ti", "Ti", "Ti", "Al", "Al", "Al", "C", "C", "C", "Nb", "Nb", "Nb", "Nb", "Nb", "Nb", "Nb", "Nb", "Nb", "Nb", "Nb", "Nb", "Nb", "Nb", "Nb", "Nb", "Nb", "Nb", "Nb", "Nb", "Nb", "Nb", "Nb", "Nb", "Nb", "Nb", "Nb", "Nb", "Nb", "Nb", "Nb", "Nb", "Nb", "Nb", "Nb", "Nb", "Nb", "Nb", "Nb", "Nb", "Nb", "Nb", "Nb", "Nb", "Nb", "Nb", "Nb", "Nb"], "positions_angstrom": [[-1.309, 11.108, 13.733], [4.385, 0.856, 13.636], [1.347, 5.898, 13.806], [3.144, 13.603, 13.755], [2.758, 3.373, 13.733], [0.006, 8.508, 13.738], [1.621, 11.067, 13.804], [1.401, 0.849, 13.65], [4.306, 5.938, 13.735], [0.169, 13.651, 13.724], [-0.168, 3.355, 13.735], [2.965, 8.497, 13.814], [3.019, 11.899, 12.544], [2.889, 1.706, 12.496], [-0.04, 6.787, 12.563], [1.505, 12.735, 11.348], [1.403, 2.535, 11.326], [-1.453, 7.648, 11.316], [2.913, -0.001, 11.304], [-0.023, 5.084, 11.35], [2.994, 10.171, 11.377], [-1.433, 12.737, 11.323], [4.363, 2.56, 11.307], [1.499, 7.62, 11.38], [-0.02, -0.01, 11.319], [2.903, 5.099, 11.364], [0.053, 10.192, 11.369], [0.02, 13.581, 10.126], [-0.024, 3.404, 10.122], [2.94, 8.493, 10.142], [-1.471, 14.437, 8.925], [4.413, 4.246, 8.925], [1.471, 9.342, 8.925], [-0.0, 11.889, 8.925], [-0.0, 1.698, 8.925], [2.942, 6.794, 8.925], [1.471, 14.437, 8.925], [1.471, 4.246, 8.925], [-1.471, 9.342, 8.925], [2.942, 11.889, 8.925], [2.942, 1.698, 8.925], [0.0, 6.794, 8.925], [5.884, 0.0, 7.68], [2.942, 5.096, 7.68], [-0.0, 10.191, 7.68], [-1.479, 11.044, 6.455], [4.404, 0.854, 6.455], [1.462, 5.949, 6.455], [2.941, 13.581, 6.454], [2.941, 3.39, 6.454], [-0.001, 8.485, 6.454], [1.477, 11.045, 6.453], [1.477, 0.854, 6.453], [4.419, 5.95, 6.453], [-0.0, 13.588, 6.577], [-0.0, 3.397, 6.577], [2.941, 8.492, 6.577], [2.941, 11.891, 5.5], [2.941, 1.7, 5.5], [-0.001, 6.795, 5.5], [2.893, 12.3, 16.228], [5.824, 12.33, 16.145], [4.938, 14.907, 16.1], [4.032, 17.49, 16.092], [3.012, 20.043, 16.144], [1.99, 22.562, 16.124], [0.922, 25.103, 16.154], [2.0, 14.871, 16.08], [1.102, 17.52, 16.079], [5.948, 20.083, 16.174], [4.921, 22.57, 16.173], [3.845, 25.092, 16.159], [1.938, 11.09, 18.567], [4.887, 11.099, 18.596], [3.921, 13.656, 18.554], [2.968, 16.198, 18.534], [1.998, 18.74, 18.538], [1.014, 21.294, 18.554], [0.0, 23.834, 18.546], [6.855, 13.643, 18.548], [5.909, 16.185, 18.538], [4.939, 18.727, 18.547], [3.948, 21.282, 18.589], [2.94, 23.832, 18.538], [2.948, 12.369, 20.952], [5.89, 12.369, 20.952], [4.91, 14.916, 20.952], [3.929, 17.464, 20.952], [2.948, 20.012, 20.952], [1.968, 22.559, 20.952], [0.987, 25.107, 20.952], [1.968, 14.916, 20.952], [0.987, 17.464, 20.952], [5.89, 20.012, 20.952], [4.91, 22.559, 20.952], [3.929, 25.107, 20.952], [1.968, 11.095, 23.282], [4.91, 11.095, 23.282], [3.929, 13.642, 23.282], [2.948, 16.19, 23.282], [1.968, 18.738, 23.282], [0.987, 21.286, 23.282], [0.007, 23.833, 23.282], [6.871, 13.642, 23.282], [5.89, 16.19, 23.282], [4.91, 18.738, 23.282], [3.929, 21.286, 23.282], [2.948, 23.833, 23.282]]}, "structure_relaxed_by_DFT": {"cell_angstrom": [[5.884, 0.0, 0.0], [-2.942, 15.286, 0.0], [0.0, 0.0, 28.782]], "elements": ["Ti", "Ti", "Ti", "Ti", "Ti", "Ti", "Ti", "Ti", "Ti", "Al", "Al", "Al", "C", "C", "C", "Ti", "Ti", "Ti", "Ti", "Ti", "Ti", "Ti", "Ti", "Ti", "Al", "Al", "Al", "C", "C", "C", "Ti", "Ti", "Ti", "Ti", "Ti", "Ti", "Ti", "Ti", "Ti", "Al", "Al", "Al", "C", "C", "C", "Ti", "Ti", "Ti", "Ti", "Ti", "Ti", "Ti", "Ti", "Ti", "Al", "Al", "Al", "C", "C", "C", "Nb", "Nb", "Nb", "Nb", "Nb", "Nb", "Nb", "Nb", "Nb", "Nb", "Nb", "Nb", "Nb", "Nb", "Nb", "Nb", "Nb", "Nb", "Nb", "Nb", "Nb", "Nb", "Nb", "Nb", "Nb", "Nb", "Nb", "Nb", "Nb", "Nb", "Nb", "Nb", "Nb", "Nb", "Nb", "Nb", "Nb", "Nb", "Nb", "Nb", "Nb", "Nb", "Nb", "Nb", "Nb", "Nb", "Nb", "Nb"], "positions_angstrom": [[-1.289, 11.098, 13.75], [4.473, 0.852, 13.616], [1.355, 5.889, 13.796], [3.185, 13.624, 13.778], [2.757, 3.39, 13.746], [-0.003, 8.525, 13.713], [1.581, 11.056, 13.796], [1.474, 0.83, 13.68], [4.294, 5.941, 13.74], [0.19, 13.671, 13.707], [-0.153, 3.351, 13.696], [2.95, 8.5, 13.771], [3.021, 11.908, 12.563], [2.934, 1.714, 12.501], [-0.044, 6.784, 12.554], [1.518, 12.735, 11.351], [1.414, 2.529, 11.34], [-1.446, 7.645, 11.301], [2.926, 0.008, 11.299], [-0.012, 5.084, 11.348], [3.004, 10.182, 11.38], [-1.421, 12.73, 11.332], [4.369, 2.566, 11.286], [1.501, 7.615, 11.375], [0.008, -0.012, 11.303], [2.919, 5.091, 11.333], [0.051, 10.195, 11.336], [0.029, 13.579, 10.127], [-0.011, 3.404, 10.118], [2.936, 8.5, 10.139], [-1.471, 14.437, 8.925], [4.413, 4.246, 8.925], [1.471, 9.342, 8.925], [0.0, 11.889, 8.925], [0.0, 1.698, 8.925], [2.942, 6.794, 8.925], [1.471, 14.437, 8.925], [1.471, 4.246, 8.925], [-1.471, 9.342, 8.925], [2.942, 11.889, 8.925], [2.942, 1.698, 8.925], [0.0, 6.794, 8.925], [5.884, 0.0, 7.68], [2.942, 5.096, 7.68], [-0.0, 10.191, 7.68], [-1.479, 11.044, 6.455], [4.404, 0.854, 6.455], [1.462, 5.949, 6.455], [2.941, 13.581, 6.454], [2.941, 3.39, 6.454], [-0.001, 8.485, 6.454], [1.477, 11.045, 6.453], [1.477, 0.854, 6.453], [4.419, 5.95, 6.453], [-0.0, 13.588, 6.577], [-0.0, 3.397, 6.577], [2.941, 8.492, 6.577], [2.941, 11.891, 5.5], [2.941, 1.7, 5.5], [-0.001, 6.795, 5.5], [2.883, 12.273, 16.201], [5.804, 12.31, 16.119], [4.925, 14.906, 16.085], [3.922, 17.469, 16.08], [2.964, 20.039, 16.112], [1.992, 22.548, 16.09], [0.919, 25.08, 16.136], [1.984, 14.858, 16.018], [0.984, 17.497, 16.025], [5.89, 20.078, 16.167], [4.916, 22.558, 16.149], [3.834, 25.093, 16.102], [1.929, 11.103, 18.502], [4.884, 11.106, 18.538], [3.89, 13.659, 18.506], [2.948, 16.184, 18.484], [1.99, 18.711, 18.482], [1.003, 21.264, 18.5], [-0.004, 23.826, 18.484], [6.83, 13.656, 18.48], [5.875, 16.182, 18.484], [4.927, 18.703, 18.504], [3.933, 21.265, 18.538], [2.935, 23.827, 18.462], [2.947, 12.368, 20.842], [5.889, 12.368, 20.842], [4.909, 14.916, 20.842], [3.928, 17.463, 20.842], [2.947, 20.011, 20.842], [1.967, 22.559, 20.842], [0.986, 25.106, 20.842], [1.967, 14.916, 20.842], [0.986, 17.463, 20.842], [5.889, 20.011, 20.842], [4.909, 22.559, 20.842], [3.928, 25.106, 20.842], [1.967, 11.094, 23.172], [4.909, 11.094, 23.172], [3.928, 13.642, 23.172], [2.947, 16.189, 23.172], [1.967, 18.737, 23.172], [0.986, 21.285, 23.172], [0.006, 23.832, 23.172], [6.87, 13.642, 23.172], [5.889, 16.189, 23.172], [4.909, 18.737, 23.172], [3.928, 21.285, 23.172], [2.947, 23.832, 23.172]]}, "run_times": ["search of a film's placings with PET-MAD (108 atoms): 42 s on 16 vCPUs (Intel Xeon).", "r²SCAN+rVV10 relaxation of a slab, 5 runs (48 to 108 atoms): 37 to 217 s each on 16 vCPUs (AMD EPYC, Intel Xeon)."]}